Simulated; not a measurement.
{"formula": "Ba5Ta2O9(O2)", "space_group": "C2/c", "property": "Seebeck coefficient against doping and temperature", "of": {"carriers": "electrons"}, "method": {"name": "Boltzmann equation at a constant relaxation time, on r²SCAN's bands with spin–orbit coupling", "program": "The DFT code and BoltzTraP2 26.3.1", "known_error": "In our only tests with gaps over 1 eV in r²SCAN, on three oxides and TiCoSb, whose gaps reach 2.2 eV, it fell short of all 14 measured coefficients, typically by a third. Our checks add no k-points between the lines that a note describes, so a value can occasionally be off by several times what they show, above all where many bands cross near an edge, as in a supercell."}, "notes": ["Each mass is that of one parabolic band with as many electrons and the same conductivity or Seebeck coefficient.", "The values without an axis are for grains of all orientations side by side. In so low a symmetry the axes are the conductivity's principal ones, which are found anew at each doping and temperature.", "While one sign of carrier conducts, the coefficient depends on how the relaxation time changes with energy, and not on its length. The second set of values has scattering in proportion to the density of states, which in doped crystals missed measurements by more, nearly always falling short, and sometimes had the wrong sign.", "The highest power factor is sought among the dopings of 10¹⁷ to 10²¹ per cm³ that give the coefficient the carriers' own sign, and leave the Fermi level within 0.5 eV of the gap.", "Doping only moves the Fermi level in the static crystal's bands, which is crude at 10²¹ per cm³. Phonon drag and polarons are left out, and whether the crystal can be so doped or so heated isn't calculated.", "The remaining notes are on the crystal's structure and ground state.", "In a wide-gap oxide of Ti, V, Nb, Ta, Mo or W, the gap in r²SCAN is typically 0 to 15% below the measured edge of absorption, by our tests."], "structure": {"cell": {"a": 6.081, "b": 10.473, "c": 18.379, "beta": 91.6}, "sites": [["Ba", "4e", 0, 0.1628, 0.25], ["Ba", "8f", 0.0013, 0.4992, 0.3615], ["Ba", "8f", 0.0102, 0.1641, 0.4771], ["Ta", "8f", 0.0086, 0.1674, 0.6702], ["O", "4e", 0, 0.6859, 0.25], ["O", "8f", 0.0271, 0.0067, 0.6234], ["O", "8f", 0.1055, 0.4635, 0.5008], ["O", "8f", 0.2069, 0.2438, 0.8925], ["O", "8f", 0.2187, 0.0972, 0.757], ["O", "8f", 0.2403, 0.256, 0.3722]], "relaxed_in": "r²SCAN", "starting_structure": "a guess, made by putting other elements into another crystal's structure, and relaxing or resizing it with learned potentials"}, "values": {"net_doping_per_cm3": [1e+18, 1e+19, 1e+20, 1e+21], "seebeck_coefficient_microvolt_per_K": {"300 K": [-597, -399, -205, -54], "600 K": [-671, -472, -276, -102], "900 K": [-715, -516, -319, -133]}, "seebeck_coefficient_with_scattering_by_density_of_states_microvolt_per_K": {"300 K": [-563, -366, -178, -38], "600 K": [-644, -446, -250, -69], "900 K": [-683, -484, -287, -95]}, "seebeck_coefficient_by_axis_microvolt_per_K": {"best conducting": {"300 K": [-584, -386, -189, -53], "600 K": [-660, -462, -267, -107], "900 K": [-711, -513, -316, -136]}, "second": {"300 K": [-594, -396, -203, -55], "600 K": [-668, -469, -293, -96], "900 K": [-720, -522, -323, -125]}, "third": {"300 K": [-628, -430, -235, -54], "600 K": [-690, -491, -273, -104], "900 K": [-714, -516, -319, -137]}}, "conductivity_over_relaxation_time_1e18_per_ohm_m_s": {"300 K": [0.016, 0.16, 1.6, 11], "600 K": [0.014, 0.14, 1.3, 11], "900 K": [0.012, 0.12, 1.2, 10]}, "conductivity_over_relaxation_time_by_axis_1e18_per_ohm_m_s": {"best conducting": {"300 K": [0.023, 0.23, 2.2, 13], "600 K": [0.017, 0.17, 1.7, 13], "900 K": [0.015, 0.15, 1.4, 12]}, "second": {"300 K": [0.015, 0.15, 1.4, 12], "600 K": [0.012, 0.12, 1.2, 11], "900 K": [0.011, 0.11, 1.1, 9.6]}, "third": {"300 K": [0.011, 0.11, 1.2, 8.9], "600 K": [0.012, 0.12, 1.2, 9.4], "900 K": [0.01, 0.1, 1.0, 8.8]}}, "fermi_level_above_the_conduction_band_bottom_eV": {"300 K": [-0.12, -0.06, 0.01, 0.14], "600 K": [-0.29, -0.17, -0.05, 0.13], "900 K": [-0.48, -0.31, -0.12, 0.11]}, "conductivity_mass_in_electron_masses": {"300 K": [1.7, 1.7, 1.8, 2.5], "600 K": [2.1, 2.1, 2.1, 2.5], "900 K": [2.4, 2.4, 2.4, 2.8]}, "seebeck_mass_in_electron_masses": {"300 K": [2.2, 2.2, 2.2, 1.8], "600 K": [2.0, 2.0, 1.9, 1.9], "900 K": [1.9, 1.9, 1.8, 1.7]}, "highest_power_factor_over_relaxation_time_1e10_W_per_m_K2_s": {"300 K": 6.8, "600 K": 13, "900 K": 19}, "doping_at_that_power_factor_per_cm3": {"300 K": 2e+20, "600 K": 4e+20, "900 K": 6e+20}, "seebeck_coefficient_at_that_power_factor_microvolt_per_K": {"300 K": -170, "600 K": -167, "900 K": -171}, "gap_of_these_bands_eV": 3.52}, "ground_state": {"method": "r²SCAN", "program": "dft", "energy_above_hull_meV_per_atom": 0, "magnetic_order": "none"}, "notes_on_the_results": {"notes": ["The bands have a gap of 3.52 eV, against a gap of 3.54 eV without spin–orbit coupling.", "The sums count the calculated bands' states within 1.2 eV of the band edges, with BoltzTraP2's limit on the Fermi function's argument (fd._FD_XMAX) set to 60. For the second set, our script finds the mean squared velocity at each energy in bins of 0.005 meV, on up to eight randomly shifted k-meshes.", "BoltzTraP2 interpolated the bands from 1,132 k-points that symmetry leaves distinct, and misses further points near the edges by about 1 meV. The crystal's lattice planes lie up to 18.4 Å apart, so each k-point near a band edge was put on a line of 16 across the zone, at right angles to those planes. As a check, the sums were repeated with lines of half as many, and with a Fourier series that is smoother from one line to the next, each time with other random shifts. That changes the given tables of Seebeck coefficients and conductivities by 2% or less, with a coefficient's size taken as at least 86 μV/K and at most 500."]}, "run_times": {"this_property": ["r²SCAN+SOC single point with band energies, 3 runs (36 atoms, 24 k-points): from 44 s (bands at 23 k-points) to 2.1 min (bands at 100 k-points) on 16 vCPUs (AMD EPYC), summing to 3.8 min.", "r²SCAN+SOC single point with band energies, 8 runs (36 atoms, 24 k-points, bands at 126 k-points): 4.0 to 7.0 min each on 16 vCPUs (Intel Xeon), summing to 48 min.", "BoltzTraP2, band interpolation and Boltzmann transport, 3 runs (36 atoms, 23 bands): from 26 s (572 irreducible k-points) to 73 s (1,132 irreducible k-points) on 4 vCPUs (AMD EPYC), summing to 2.6 min.", "Together these used 14 vCPU-hours."]}}